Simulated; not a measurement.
{"molecule": "PCl2(OiPr)", "what": "The cross section and rate for the ionisation of dichloro(isopropoxy)phosphine by electrons, with its polarisability, in the gas", "formula": "C3H7Cl2OP", "ligands": {"OiPr": "isopropoxo"}, "about": "Each species is calculated as one molecule in vacuum, in its lowest form found. Molecules are chosen to fill series, and some have never been made.", "series": ["The ions of MCl2(OiPr), in the gas", "The ions of P(OiPr)X2, in the gas", "The ions of PCl2X, in the gas"], "method": {"structure": "The lowest form found of the neutral, a singlet, from starts that the learned potential OrbMol-v2 proposed. It was relaxed in ωB97X-D3(BJ), in PySCF.", "cross_section": "The binary-encounter-Bethe (BEB) model of Kim and Rudd (Phys. Rev. A 50, 3954), a formula with no fitted constant, on the binding and kinetic energies of Hartree–Fock orbitals from PySCF 2.15.1. Those are in def2-TZVP. The level with the largest share (94%) of the orbital that ωB97X-D3(BJ)'s ion lacks is moved to ωB97M-V's vertical ionisation energy, as is any that lies above that, and the others keep Hartree–Fock's energies, which are often too deep. The rates depend strongly on those levels, so they're rougher than the peak. It's the total over all the ions that a collision gives, but leaves out excitation followed by autoionisation. Orbitals of like energies are listed together. Atoms beyond Ne have that basis uncontracted, and SBKJC core potentials, after Huo and Kim (Chem. Phys. Lett. 319, 576). Ionisation from those cores is left out.", "on_G₀W₀'s_levels": "The same sum, on ωB97X-D3(BJ)'s orbitals in that basis, with their binding energies from PySCF's G₀W₀ (density-fitted, by analytic continuation), and with no level moved. Each estimates a band of the photoelectron spectrum, without spin–orbit coupling, though beyond about 20 eV a real band often breaks up into satellites. Levels that DFT puts deeper than 40 eV only keep DFT's energies, and are marked so. A level's make-up is Löwdin's, in the free atoms' orbitals.", "dipole_and_polarisability": "ωB97M-V without its VV10 term, in PySCF, with all electrons in x2c-TZVPPall and diffuse functions. The polarisability is the electronic part alone, from the dipole in small static fields."}, "checks_against_measurements": ["On 13 measured peak cross sections of main-group molecules (etchants, CO2 and halides of Si, Ga, Ge and Sn), BEB on Hartree–Fock's levels is off by a mean of 1.54 Å² (20.6%), and it misses the limits that were set beforehand (20% in values, 50% in their differences, and 85% of those with the right sign). Its mean signed error is -9.8%, and its largest is 3.71 Å². Its differences between related molecules are 38% off, and 10 of the 11 that are clearly not zero have the right sign. On those 13, BEB on G₀W₀'s levels is off by 22.7%, and misses the limits too. On 7 more (alcohols, oxides of nitrogen and C2H2), which are too few to judge, the two are off by 12.5% and 20.6%, or 16.1% and 19.5% with a rough value for SiMe4.", "The rates, and the cross sections away from the peak, aren't checked.", "On 240 measured photoelectron bands up to 20 eV, of 50 small closed-shell molecules with no metal (matched in order), G₀W₀ is off by a mean of 0.24 eV (1.6%) and at most 1.0 eV, which passes the limit of 3% that was set beforehand. On 58 measured first bands of closed shells, many with heavy atoms, G₀W₀ is off by a mean of 0.15 eV (1.3%) and at most 0.5 eV, which passes the limit of 3% that was set beforehand. Radicals' aren't checked.", "On 16 measured polarisabilities (of hydrides, halides, three metallocenes and OsO4), ωB97M-V is off by a mean of 0.31 Å³ (3.6%), which passes the limit of 6% that was set beforehand, as do its trends. It had no case like this one, so this counts as unchecked."], "vertical_ionisation_energy_eV": {"ωB97M-V": 10.02, "PBE0-D3(BJ)": 9.83, "r²SCAN-D4": 9.67, "B2GP-PLYP-D3(BJ)": 9.93, "CCSD(T)": 10.06}, "Hartree–Fock_orbitals_[binding_eV,kinetic_eV,electrons]": [[10.5, 24.7, 2, "moved to the ionisation energy"], [12.2, 27.0, 2], [12.5, 33.9, 2], [13.2, 33.8, 4], [13.4, 28.9, 2], [14.1, 26.4, 2], [14.2, 32.8, 2], [15.1, 26.7, 2], [15.3, 29.9, 2], [15.5, 26.2, 2], [15.8, 37.0, 2], [17.6, 35.4, 2], [17.7, 39.5, 2], [18.4, 27.1, 2], [21.3, 32.9, 2], [23.3, 37.3, 2], [25.9, 35.3, 2], [29.2, 38.2, 2], [29.7, 15.0, 2], [30.9, 15.0, 2], [38.5, 66.1, 2], [306.4, 435.9, 6], [560.6, 794.4, 2]], "BEB_cross_section_Å²": {"12 eV": 0.308, "15 eV": 1.63, "20 eV": 5.49, "30 eV": 11.3, "50 eV": 16.5, "70 eV": 17.6, "100 eV": 17.3, "200 eV": 13.7, "500 eV": 8.06, "1000 eV": 4.88}, "its_peak": {"eV": 76, "Å²": 17.7}, "BEB_rate_coefficient_for_Maxwellian_electrons_m³_per_s": {"kT = 2 eV": {"value": 2.6e-16, "with_the_methods'_highest_and_lowest_ionisation_energies": [2.6e-16, 2.9e-16]}, "kT = 3 eV": {"value": 2.5e-15, "with_the_methods'_highest_and_lowest_ionisation_energies": [2.5e-15, 2.7e-15]}, "kT = 5 eV": {"value": 1.9e-14, "with_the_methods'_highest_and_lowest_ionisation_energies": [1.9e-14, 2e-14]}, "kT = 10 eV": {"value": 1.1e-13, "with_the_methods'_highest_and_lowest_ionisation_energies": [1.1e-13, 1.1e-13]}}, "on_G₀W₀'s_levels": {"G₀W₀_levels_[binding_eV,kinetic_eV,electrons,make-up]": [[10.2, 26.2, 2, "42% Cl 3p, 30% P 3p"], [11.3, 33.7, 2, "76% Cl 3p"], [11.5, 34.2, 2, "72% Cl 3p"], [12.1, 38.1, 2, "43% Cl 3p, 25% O 2p"], [12.2, 33.3, 2, "62% Cl 3p"], [12.6, 27.8, 2, "41% Cl 3p, 29% C 2p"], [13.0, 28.1, 2, "71% Cl 3p"], [13.4, 33.6, 2, "52% C 2p, 30% H 1s"], [14.3, 27.6, 2, "56% C 2p, 36% H 1s"], [14.5, 33.0, 4, "37% C 2p, 22% H 1s"], [14.6, 25.9, 2, "39% Cl 3p, 32% C 2p"], [15.9, 35.7, 2, "34% O 2p, 28% C 2p"], [16.2, 33.7, 2, "53% C 2p"], [17.0, 28.5, 2, "25% C 2p, 25% Cl 3p"], [19.2, 33.0, 2, "25% C 2p"], [20.9, 37.2, 2, "29% O 2p"], [23.0, 36.2, 2, "48% C 2s, 31% H 1s"], [24.9, 15.1, 2, "88% Cl 3s"], [25.4, 39.2, 2, "51% C 2s"], [26.2, 15.9, 2, "67% Cl 3s"], [32.6, 65.2, 2, "63% O 2s"], [280.4, 435.5, 6, "99% C 1s", "DFT's"], [524.2, 793.8, 2, "100% O 1s", "DFT's"]], "BEB_cross_section_Å²": {"12 eV": 0.373, "15 eV": 2.38, "20 eV": 6.92, "30 eV": 13.5, "50 eV": 18.9, "70 eV": 20.0, "100 eV": 19.4, "200 eV": 15.3, "500 eV": 8.89, "1000 eV": 5.36}, "its_peak": {"eV": 73, "Å²": 20.0}, "BEB_rate_coefficient_for_Maxwellian_electrons_m³_per_s": {"kT = 2 eV": 3.4e-16, "kT = 3 eV": 3.3e-15, "kT = 5 eV": 2.4e-14, "kT = 10 eV": 1.3e-13}, "agreement": "Its first level, at 10.17 eV, is 2% above ωB97M-V's vertical ionisation energy. Its peak is 13% above that on Hartree–Fock's levels, and its rate at kT = 3 eV is 31% above theirs."}, "in_ωB97M-V": {"dipole_moment_D": 2.3, "mean_polarisability_Å³": 14.2}, "atoms_in_ωB97X-D3(BJ)_Å": "P 0.000 0.000 0.000; Cl 0.336 1.579 1.303; Cl -1.574 -0.874 1.031; C -1.477 2.951 -1.665; C -1.894 1.600 -1.111; C -3.038 0.950 -1.868; O -0.741 0.711 -1.207; H -1.174 2.857 -2.719; H -2.320 3.657 -1.604; H -0.635 3.363 -1.090; H -2.153 1.694 -0.045; H -3.283 -0.031 -1.435; H -2.770 0.812 -2.927; H -3.933 1.589 -1.814", "run_times": ["ωB97X-D3(BJ) relaxations of a neutral species, with its vibrations, and its single points in four functionals and with spin–orbit coupling, and its ions at that structure, its Hartree–Fock orbitals and its dipole in small fields, in PySCF (14 atoms): 706 s on 8 vCPUs (AMD EPYC).", "ωB97X-D3(BJ) single points of a neutral and its cation, with the neutral's Hartree–Fock orbitals and G0W0 levels, in PySCF (14 atoms): 173 s on 8 vCPUs (AMD EPYC)."]}